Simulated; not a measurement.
{"formula": "Y4RhBi", "space_group": "P2_1/m", "property": "Bader charges", "method": {"name": "r²SCAN, with Bader's analysis of the density", "program": "our DFT code", "known_error": "In our tests on over 100 crystals, our DFT code's and VASP's mean charges of an element differed by 0.01 e in the median, and by about 0.3 e at most, in perchlorates, where our DFT code's match a calculation with all the electrons."}, "notes": ["Sites are numbered by element in the order of the structure's list, and are given only where an element's atoms differ by 0.05 e or more.", "A Bader charge is not an oxidation state: in a salt it's usually smaller, and in an alloy it also counts how the atoms share the space.", "Our own script averages the atoms' charges, and gives any maximum of the density on a bond between two like atoms of a non-metal or metalloid to those atoms.", "Electrons between the atoms, as in an electride, count as an atom's unless the density has a maximum there.", "The values leave out spin–orbit coupling."], "caution": "The crystal's structure or ground state is in some doubt; see the notes after the results.", "values": {"mean_charges_e": {"Y": 1.21, "Rh": -2.9, "Bi": -1.96}, "charges_of_unlike_sites_e": {"Y1": 1.38, "Y2": 1.46, "Y3": 1.01}, "mean_basin_volumes_Å3": {"Y": 21.3, "Rh": 37.9, "Bi": 46.3}}, "structure": {"cell": {"a": 6.225, "b": 6.671, "c": 8.667, "beta": 109.69}, "sites": [["Y", "2e", 0.0631, 0.25, 0.411], ["Y", "2e", 0.0998, 0.25, 0.8747], ["Y", "4f", 0.4906, 0.501, 0.296], ["Rh", "2e", 0.7631, 0.25, 0.5691], ["Bi", "2e", 0.7084, 0.25, 0.0471]], "relaxed_in": "r²SCAN", "starting_structure": "a calculated one from the Alexandria database"}, "ground_state": {"method": "r²SCAN", "program": "our DFT code", "energy_above_hull_meV_per_atom": 63, "magnetic_order": "ferromagnetic"}, "notes_on_the_results": {"notes": ["The remaining notes are on the crystal's structure and ground state.", "DFT often gives a metal weak moments that the real one lacks, so this one's may not be real."]}, "run_times": {"this_property": ["Our DFT code, r²SCAN single point with Bader charges (12 atoms, 270 k-points, spin-polarised): 2.0 min on 16 vCPUs (AMD EPYC)."]}}